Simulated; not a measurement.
{"formula": "MgGa2S4", "space_group": "C2/c", "property": "the electronic and static permittivities, Born charges and optical vibrations at Γ", "method": {"name": "the dielectric response, starting from the crystal as relaxed in PBE", "program": "our DFT code", "run_in": "PBE", "as_run": ["Our DFT code calculated the response to a field and the vibrations at Γ by perturbation theory in PBE, for the relaxed crystal. The k-mesh may be coarse for the vibrations. It wasn't refined further, since a small error in their forces would change the static permittivity by under 4%."], "by_quantity": ["birefringence: PBE, of the electrons alone, at long wavelengths; in size", "refractive index: PBE, of the electrons alone, at long wavelengths"], "in_general": "Perturbation theory gives the electronic permittivity and, except in most magnets, the Born charges. Where it can't take the ground state's functional, another stands in. Harmonic vibrations give the ions' part. Against measurements, r²SCAN's electronic permittivity was typically 5% off (HSE06's 2%), at worst 31% high or 66% low, and the top frequency 3%. Across 120 crystals, r²SCAN's static permittivity was typically 4% off below 20, and 21% above. Our DFT code gives the electrons' response and force constants. A repeat uses VASP. Our own scripts take slopes where runs give only forces or Berry phases, impose symmetry and sum rules, find the modes, and apply Gonze and Lee's formulas."}, "notes": ["Our DFT code calculated the response to a field and the vibrations at Γ by perturbation theory in PBE, for the relaxed crystal. The k-mesh may be coarse for the vibrations. It wasn't refined further, since a small error in their forces would change the static permittivity by under 4%."], "values": {"electronic_permittivity": 5.6, "static_permittivity": 10.2, "refractive_index": 2.367, "birefringence": 0.1, "lowest_optical_vibration_at_Γ_in_cm⁻¹": 54, "highest_vibration_at_Γ_without_the_longitudinal_shift_in_cm⁻¹": 428, "highest_vibration_at_Γ_with_the_longitudinal_shift_in_cm⁻¹": 428}, "structure": {"cell": {"a": 13.042, "b": 22.859, "c": 6.467, "beta": 108.34}, "sites": [["Mg", "4e", 0, 0.0444, 0.25], ["Mg", "4e", 0, 0.22, 0.25], ["Mg", "4e", 0, 0.8695, 0.25], ["Ga", "8f", 0.1871, 0.2996, 0.8547], ["Ga", "8f", 0.2138, 0.3745, 0.386], ["Ga", "8f", 0.2188, 0.4596, 0.8878], ["S", "8f", 0.1032, 0.0443, 0.9774], ["S", "8f", 0.1054, 0.1334, 0.4781], ["S", "8f", 0.1162, 0.3038, 0.4897], ["S", "8f", 0.128, 0.2176, 0.9968], ["S", "8f", 0.1328, 0.3824, 0.0054], ["S", "8f", 0.1424, 0.4594, 0.5051]], "relaxed_in": "PBE", "starting_structure": "a calculated one from the Materials Project"}, "notes_on_the_results": {"notes": ["Electronic permittivity ε∞, with the ions held: 5.65 along b, and from 5.35 to 5.82 in the plane of a and c, with a mean of 5.60. Well below the gap and above the vibrations, the mean gives a refractive index of 2.367, and the birefringence is 0.100.", "Born charges in e, as means over directions, with their range over an element's sites: Mg +2.22 to +2.65, Ga +2.47 to +2.59, S −1.92 to −1.80.", "Static permittivity, with the ions free and the cell held: 10.4 along b, and from 9.76 to 10.4 in the plane of a and c, with a mean of 10.2. Of the 4.59 that the ions add to the mean, 0.37 comes from the vibration at 272 cm⁻¹ (kinetic energy 68% S, 20% Mg and 12% Ga). The lowest vibration that adds 0.1 or more is at 76 cm⁻¹ (78% S, 12% Ga and 10% Mg), and adds 0.36. The polar vibrations' mean frequency, weighted by what each adds and taken over inverse squares, is 163 cm⁻¹.", "Optical vibrations at Γ, without the longitudinal shift, run from 54 to 428 cm⁻¹, and number 123. The lowest one's kinetic energy is 70% Ga and 30% S, and the highest one's 76% S and 24% Ga. With the field that a long polar wave brings, the polar vibrations reach 421 cm⁻¹ at most, so the highest frequency is still the 428 of one that isn't polar."]}, "run_times": {"this_calculation": ["Our DFT code, PBE DFPT Γ-point phonons, permittivity and Born charges with their ground state (42 atoms, 20 k-points, 128-point k-mesh for the field's response in a reduced basis): 72 min on 16 vCPUs (AMD EPYC)."]}}